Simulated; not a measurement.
{"formula": "Pd3PtCu6", "space_group": "P2_1/m", "property": "relaxed structure and formation energy", "method": {"name": "r²SCAN", "program": "dft", "known_error": "On alloys and other crystals with few anions or none in our tests, it missed measured formation enthalpies by 0.05 eV per atom and volumes by 1.5% on average. Its competing phases and elements may have used any of our builds. Put on one zero, their energies agreed within 0.13 meV per atom in nine of ten, but about one magnetic run in fifty ended in another state."}, "notes": ["The values with spin–orbit coupling rest on a further run, with no atom moved. All the others leave it out.", "The hull is built from a list of measured and predicted phases of these elements, in the same method. Most of those were relaxed by a learned potential and then loosely by DFT, which in a few left the potential's cell as it was.", "In our tests the cohesive energies of 22 transition metals missed by 0.4 eV per atom on average, and a compound carries its elements' errors in proportion.", "The states at the Fermi level are averaged over about 0.1 eV.", "A label such as Pd1 counts that element's sites, in the structure's order.", "The formation energy is relative to fcc Pd (ferromagnetic in r²SCAN, unlike the real metal; the moments lower that metal by about 10 meV per Pd atom), fcc Pt and fcc Cu.", "Our list of phases has no other structure of this formula, so none was compared."], "structure": {"cell": {"a": 7.25, "b": 4.184, "c": 8.861, "beta": 105.55}, "sites": [["Pd", "2e", 0.0496, 0.25, 0.4008], ["Pd", "2e", 0.2504, 0.25, 0.0026], ["Pd", "2e", 0.85, 0.25, 0.8004], ["Pt", "2e", 0.45, 0.25, 0.604], ["Cu", "2e", 0.1561, 0.25, 0.7058], ["Cu", "2e", 0.3544, 0.25, 0.2998], ["Cu", "2e", 0.5454, 0.25, 0.9034], ["Cu", "2e", 0.6472, 0.25, 0.1995], ["Cu", "2e", 0.748, 0.25, 0.4945], ["Cu", "2e", 0.9418, 0.25, 0.103]], "relaxed_in": "r²SCAN", "before_relaxation": {"source": "a calculated one from the Alexandria database", "space_group": "P2_1/m", "cell": {"a": 7.331, "b": 4.24, "c": 8.984, "beta": 105.53}, "sites": [["Pd", "2e", 0.0512, 0.25, 0.3993], ["Pd", "2e", 0.2516, 0.25, 0.0001], ["Pd", "2e", 0.8506, 0.25, 0.7979], ["Pt", "2e", 0.4514, 0.25, 0.6], ["Cu", "2e", 0.1579, 0.25, 0.7032], ["Cu", "2e", 0.3568, 0.25, 0.2969], ["Cu", "2e", 0.5465, 0.25, 0.8991], ["Cu", "2e", 0.649, 0.25, 0.1956], ["Cu", "2e", 0.7489, 0.25, 0.4912], ["Cu", "2e", 0.9442, 0.25, 0.1004]]}}, "values": {"formation_energy_eV_per_atom": -0.123, "energy_above_hull_meV_per_atom": 15, "cohesive_energy_eV_per_atom": 4.26, "band_gap_eV": 0.0, "states_at_fermi_level_per_eV_per_atom": 0.24, "unenhanced_sommerfeld_coefficient_mJ_per_K2_per_mol_of_atoms": 0.56, "density_g_per_cm3": 11.49, "volume_Å3_per_atom": 12.95, "magnetic_order": "none", "formation_energy_with_spin_orbit_eV_per_atom": -0.118, "band_gap_with_spin_orbit_eV": 0.0, "states_at_fermi_level_with_spin_orbit_per_eV_per_atom": 0.25, "dimensions_of_bonding": 3, "is_polar": false, "nearest_neighbours_Å": {"Cu–Cu": 2.5, "Pd–Cu": 2.52, "Pt–Cu": 2.53}, "neighbours": {"Pd1": "9 Cu (8 at 2.54 to 2.60 and 1 at 2.98 Å), 4 Pd (2 at 2.94 and 2 at 2.96 Å) and 1 Pt at 2.98 Å", "Pd2": "11 Cu (8 at 2.52 to 2.62 and 3 at 2.94 to 2.97 Å) and 3 Pd (2 at 2.94 and 1 at 2.97 Å)", "Pd3": "8 Cu at 2.57 to 2.61 Å, 5 Pd (2 at 2.94, 2 at 2.96 and 1 at 2.97 Å) and 1 Pt at 2.96 Å", "Pt": "10 Cu (8 at 2.53 to 2.60 and 2 at 2.93 Å), 2 Pd at 2.96 and 2.98 Å and 2 Pt at 3.00 Å", "Cu1": "1 Pt at 2.53 Å, 5 Pd (1 at 2.53, 1 at 2.57 and 3 at 2.60 Å) and 7 Cu (2 at 2.54, 3 at 2.90 and 2 at 2.94 Å)", "Cu2 and Cu5": "7 Cu (1 at 2.51 to 2.52 and 6 at 2.91 to 3.05 Å), 4 Pd at 2.54 to 2.61 Å and 3 Pt at 2.54 to 2.60 Å", "Cu3": "4 Pd (1 at 2.52, 2 at 2.57 and 1 at 2.61 Å), 9 Cu (3 at 2.53 to 2.54 and 6 at 2.89 to 2.97 Å) and 1 Pt at 2.56 Å", "Cu4": "8 Cu at 2.50 to 2.54 Å, 2 Pt at 2.93 Å and 4 Pd (1 at 2.94, 2 at 2.97 and 1 at 2.98 Å)", "Cu6": "4 Cu (1 at 2.50, 2 at 2.90 and 1 at 2.94 Å) and 7 Pd at 2.54 to 2.62 Å"}, "lowest_mixture_of_other_formulas": [{"formula": "PdCu", "space_group": "Pm-3m", "share_of_atoms": 0.6, "formation_energy_eV_per_atom": -0.124, "structure_is_from": "the Materials Project"}, {"formula": "PtCu3", "space_group": "Pm-3m", "share_of_atoms": 0.4, "formation_energy_eV_per_atom": -0.158, "structure_is_from": "the Materials Project"}], "energy_above_that_mixture_meV_per_atom": 15}, "notes_on_the_results": {"notes": ["DFT reaches this structure both by itself and after a learned potential has taken the relaxation's first steps. No distortion of lower symmetry was looked for, except any that an order of spins or orbitals brings, so the crystal may be unstable against one.", "The relaxed crystal is itself among the listed phases, one from Alexandria.", "No lower state came from starting with parallel spins.", "Its electrons could fill whole bands, but these overlap the next by at least 0.87 eV."]}, "run_times": {"relaxation_and_ground_state": ["The learned potential PET-MAD, first guess at the structure, which DFT may not use (20 atoms): 13 s on 4 vCPUs (Intel Xeon).", "r²SCAN single point, 6 runs (20 atoms): from 18 s (120 k-points, light settings) to 59 s (320 k-points) on 4 vCPUs, summing to 3.7 min.", "r²SCAN relaxation, 3 runs (20 atoms): from 26 s (150 k-points, 4 steps) to 63 s (320 k-points, 4 steps) on 16 vCPUs, summing to 2.2 min.", "r²SCAN relaxation (20 atoms, 60 k-points, 4 steps): 28 s on 4 vCPUs (Intel Xeon 6975P-C).", "r²SCAN single point with band energies (20 atoms, 168 k-points, bands at 255 k-points): 4 s on one H100 GPU.", "r²SCAN single point with density of states (20 atoms, 72 k-points, 576-point k-mesh for the density of states): 3 s on one H100 GPU.", "r²SCAN+SOC single point with density of states (20 atoms, 72 k-points, 576-point k-mesh for the density of states): 6 s on one H100 GPU.", "Together these used 53 vCPU-minutes and 13 s of an H100."]}}